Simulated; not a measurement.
{"subject": "A step of wet etching: the Al–N bond of Al(OH)₂(H₂O)–NHAl(OH)₂(H₂O), attacked in water by HCl, with 3 further water molecules", "context": "The cluster is a free molecule that stands for one site of AlN, with no lattice to hold it. A metal starts with at most four neighbours here, fewer than it has in many solids, and so may react far more easily than its film. Its levels include its uptake of water, which is taken to be fast, so they aren't like for like with a nonmetal's. It can take up only the case's own few waters, which it shares with any second metal, so it may still have too few. The etchant is met in hydrochloric acid and the SC-2 clean. Clusters and etchants are crossed systematically, so this needn't be a workable etch, and one step's rate isn't a film's etch rate.", "cluster_smiles": "[OH][Al]([OH])(<-[OH2])[NH:2][Al:1]([OH])([OH])<-[OH2]", "etchant_smiles": "[ClH:3]", "numbered_atoms": "1 is the centre, 2 leaves it, and 3 or an atom like it attacks. Protons on N, O, S and halogens are free to move, so the names are of the starting forms.", "total_charge": 0, "method": {"search": "A learned potential (OrbMol-v2), with a correction for the solvent that we fitted to DFT, searched at random for the complexes, intermediates and saddles, with protons passing directly or by way of the other molecules. It kept only paths on which the named etchant breaks the named bond, though a water may bind the centre too, and which leave the cluster's other bonds whole. So an attack by another of the molecules, on another bond or on a capping group may be faster. It also left out structures with a further bridge to a metal, which can be much lower. Most of that search ran on a quicker network that we taught to copy the potential, which then refined the lowest. A second search tried more of the waters on each metal, and other ways of sharing them and their protons, at the minima and saddles of the likelier paths, and a third did so again at those that then seemed to decide the barrier. DFT converged those that seemed clearly lower, and ωB97M-V chose among them. B3LYP-D4 binds each of a metal's ligands about 10 kJ/mol more weakly than ωB97M-V. That, and its liking for H₃O⁺, were then allowed for in choosing those forms, the paths and the side wells. All structures are closed shells, so no path by way of radicals, or of the solid's own electrons and holes, was searched.", "structures_and_vibrations": "B3LYP-D4 in PySCF, in a C-PCM continuum of water with SMD's radii (but at least 2 Å for metals), then converged the lowest candidates, followed each saddle downhill to both its ends by relaxations in short steps, and gave the vibrations, by differences of its forces. Its basis is def2-SVP on H to F, and def2-TZVP on heavier atoms without the main groups' f functions, with diffuse functions on N, chalcogens and halogens. Every structure, vibration and energy here is from DFT or beyond. ", "energies": "Final energies are single points by PySCF, in the def2-TZVPD basis with density fitting, in SMD's continuum of water at 25 °C, with SMD18's radii for Br and I and at least 2 Å for each metal. Elements past Kr have def2's scalar-relativistic core potentials, and there is no other relativity, no spin–orbit coupling and no counterpoise correction. The second continuum is C-PCM, with 1.2 times the van der Waals radii (1.32 Å for H, and at least 2.4 Å for metals) and no surface tensions. The values in a vacuum are on the same structures. There most ions with two or more negative charges don't bind their last electrons, which only the basis holds in. CCSD(T) is a composite estimate of its basis limit in a vacuum, with ωB97M-V's solvation energy added: Hartree–Fock in quadruple zeta, MP2's correlation extrapolated from triple and quadruple zeta (both by PySCF), and Psi4's DLPNO-CCSD(T) less its local MP2 in triple zeta, with its normal cut-offs, but for a tight one on pairs and looser ones on triples. The bases are jun-cc-pV(n+d)Z for H, B to F and Al to Cl, cc-pwCVnZ for the d block, and aug-cc-pwCVnZ less its highest diffuse shell for the heavier p block, with core potentials from Cu on. The d block's outer cores and the heavier p block's d shells are correlated, and other cores are frozen. On 14 small reactions of ours, the local approximation was 0.014 eV (0.6% of their mean size) from canonical CCSD(T) on average, and at most 0.04 eV (3%), and bound every complex a little too weakly.", "charges_and_bond_orders": "Charges, Wiberg's bond orders (both in intrinsic atomic orbitals) and frontier levels are ωB97M-V's in SMD. Atoms are numbered by their lines in that point's own structure, and angles are in degrees.", "free_energies": "A free energy adds to each method's energy the zero-point and thermal terms of a rigid rotor and harmonic oscillator, with Grimme's free-rotor entropy for soft modes, at 1 mol/L. Each state is the lowest arrangement that was found for it, with no symmetry number or entropy of conformers, so values are for one bond. Changes of conformer and of hydrogen bonds, the moves of protons away from an intermediate's centre or within the reactants' and products' complexes, and a metal's uptake of water are all taken to be fast.", "barriers_and_rates": "The barrier is the largest rise in free energy along the path, from the separate reactants, their complex, or any intermediate that is reached before that rise's top. B3LYP-D4, with estimated thermal terms, judges which minima off the path are so reached. But where such a minimum seemed deep enough to raise the barrier, and its way in lay within about 30 kJ/mol of that top, ωB97M-V at 25 °C settles it for all methods. Every method's barrier is along the path that is lowest by ωB97M-V, which needn't be its own lowest. Rates are Eyring's, with no tunnelling or recrossing. The continuum is that of pure water at 25 °C at every temperature, which is a rough stand-in for a hot or concentrated bath, and its own entropy is counted in the energy. Bringing molecules together costs a gas's entropy here, so a barrier from the separate reactants probably grows too fast with temperature, by roughly 15 kJ/mol in 100 K, and these rates give no reliable activation energy."}, "known_errors": "These calculations missed their check against measurements, in every method. On 31 measured rates of molecules in water, ωB97M-V's barriers are 13 kJ/mol (17%) off on average, which is over a hundredfold in rate. It orders 49 of 53 clearly different pairs of molecules' rates rightly, but its differences are about as far off as the measured ones are large. Against 19 etch rates of Si, Ge and their compounds, each taken as one site's barrier, it's 27 kJ/mol (30%) off, and orders only 16 of 21 clear pairs rightly, so it doesn't predict selectivities. Its 22 activation energies are 30 kJ/mol (51%) too low on average. No molecule tested an oxidation, fluoride's attack on Si, or any bond of Si or Ge but Si–O, and nothing tested HfO₂, ZrO₂, a low-k film or any III–V compound but AlN. For metals, ωB97M-V's barriers are 15 kJ/mol (29%) too low on average for eight exchanges on dissolved Al and Ga. Against nine etch rates of metals' oxides they are 44 (54%) too low, and order only 8 of 14 clear pairs rightly. In our own tests, three new searches in place of the one, with an earlier and less thorough way of following them up, moved 102 barriers by 4 kJ/mol (6%) on average, 13 of them by over 10, and by at most 26. Converging and vibrating the structures again in a triple-zeta basis on every atom moved 21 smaller cases' barriers by 1.2 kJ/mol (1.4%) on average, and by at most 4. The forces leave out the grid's response. Adding it, on a finer grid, moved 34 structures' free energies by 0.3 kJ/mol on average (0.4% of a typical barrier), and by at most 3.", "separate_reactants": {"about": "The zero of every level is the cluster alone at 1 mol/L, and the etchant together with its waters at 1 mol/L, each in the continuum. That leaves out the coming together of Cl⁻ and H₃O⁺ from a dilute bath, whose free energy is +22 kJ/mol by ωB97M-V at 1 mol/L, from three waters round each. The cluster's form has NH₂(Al)(Al) and OH(Al) in place of the named form's NH(Al)(Al) and OH₂(Al), since none was found that is clearly lower by ωB97M-V. Its metal has taken up no more water there, so the other levels include any that it then binds.", "cluster": {"centre": "Al6", "centre's_charge": 1.55, "centre's_neighbours": [{"atoms": "Al6–N5", "group": "NH₂(Al), which leaves", "length_ang": 1.929, "bond_order": 0.43, "charge": -1.07, "hydrogen_bonds_accepted": 0}, {"atoms": "Al6–O7", "group": "OH", "length_ang": 1.746, "bond_order": 0.65, "charge": -0.99, "hydrogen_bonds_accepted": 0, "angle_from_the_leaving_atom": 110}, {"atoms": "Al6–O8", "group": "OH", "length_ang": 1.745, "bond_order": 0.66, "charge": -0.99, "hydrogen_bonds_accepted": 0, "angle_from_the_leaving_atom": 112}, {"atoms": "Al6–O9", "group": "OH", "length_ang": 1.787, "bond_order": 0.53, "charge": -0.9, "hydrogen_bonds_accepted": 1, "angle_from_the_leaving_atom": 99}], "highest_filled_eV": -10.821, "lowest_empty_eV": 0.446}, "etchant_with_its_waters": {"molecules": "Cl⁻ + H₃O⁺ + 2 H₂O", "highest_filled_eV": -9.665}}, "mechanism": "direct: no adduct of the new group was found to lie on the path", "lowest_path_found": [{"point": "the reactants' complex", "molecules": "Al₂H₁₄NO₈⁺ + Cl⁻ + H₂O", "free_energy_at_25_C_kJ_per_mol": {"ωB97M-V": -48.6, "PBE0-D3(BJ)": -36.1, "r²SCAN-D4": -42.7, "LC-ωPBE-D3(BJ)": -42.8, "CCSD(T)": -48.0, "ωB97M-V in C-PCM": -61.1}, "energy_without_thermal_terms_by_ωB97M-V_kJ_per_mol": -123.6, "centre": "Al6", "centre's_charge": 1.54, "centre's_neighbours": [{"atoms": "Al6–N5", "group": "NH₂(Al), which leaves", "length_ang": 1.904, "bond_order": 0.47, "charge": -1.05, "hydrogen_bonds_accepted": 0}, {"atoms": "Al6–O7", "group": "OH", "length_ang": 1.771, "bond_order": 0.57, "charge": -0.93, "hydrogen_bonds_accepted": 1, "angle_from_the_leaving_atom": 100}, {"atoms": "Al6–O8", "group": "OH", "length_ang": 1.771, "bond_order": 0.56, "charge": -0.94, "hydrogen_bonds_accepted": 1, "angle_from_the_leaving_atom": 106}, {"atoms": "Al6–O9", "group": "OH", "length_ang": 1.747, "bond_order": 0.67, "charge": -0.98, "hydrogen_bonds_accepted": 0, "angle_from_the_leaving_atom": 115}]}, {"point": "saddle 1", "what": "Between the two ends of its descents, Al6–Cl10 forms and Al6–N5 breaks.", "unstable_mode_per_cm": "102i", "that_mode_mostly_changes": ["N5–Al6"], "free_energy_at_25_C_kJ_per_mol": {"ωB97M-V": 13.2, "PBE0-D3(BJ)": 22.5, "r²SCAN-D4": 15.9, "LC-ωPBE-D3(BJ)": 18.9, "CCSD(T)": 14.0, "ωB97M-V in C-PCM": -6.6}, "energy_without_thermal_terms_by_ωB97M-V_kJ_per_mol": -51.4, "centre": "Al6", "centre's_charge": 1.37, "centre's_neighbours": [{"atoms": "Al6–N5", "group": "NH₂(Al), which leaves", "length_ang": 3.108, "bond_order": 0.09, "charge": -1.08, "hydrogen_bonds_accepted": 0}, {"atoms": "Al6–O7", "group": "OH", "length_ang": 1.762, "bond_order": 0.58, "charge": -0.94, "hydrogen_bonds_accepted": 1, "angle_from_the_leaving_atom": 75}, {"atoms": "Al6–O8", "group": "OH", "length_ang": 1.773, "bond_order": 0.55, "charge": -0.89, "hydrogen_bonds_accepted": 1, "angle_from_the_leaving_atom": 80}, {"atoms": "Al6–O9", "group": "OH", "length_ang": 1.764, "bond_order": 0.57, "charge": -0.94, "hydrogen_bonds_accepted": 1, "angle_from_the_leaving_atom": 74}, {"atoms": "Al6–Cl10", "group": "Cl", "length_ang": 2.233, "bond_order": 0.72, "charge": -0.53, "hydrogen_bonds_accepted": 0, "angle_from_the_leaving_atom": 176}]}, {"point": "the products' complex", "molecules": "AlH₉NO₄⁺ + AlH₃O₃Cl⁻ + 2 H₂O", "free_energy_at_25_C_kJ_per_mol": {"ωB97M-V": -79.9, "PBE0-D3(BJ)": -73.4, "r²SCAN-D4": -80.1, "LC-ωPBE-D3(BJ)": -77.7, "CCSD(T)": -84.2, "ωB97M-V in C-PCM": -90.0}, "energy_without_thermal_terms_by_ωB97M-V_kJ_per_mol": -153.3, "centre": "Al6", "centre's_charge": 1.41, "centre's_neighbours": [{"atoms": "Al6–N5", "group": "NH₃(Al), which leaves", "length_ang": 6.058, "bond_order": 0, "charge": -0.8, "hydrogen_bonds_accepted": 0}, {"atoms": "Al6–O7", "group": "OH", "length_ang": 1.765, "bond_order": 0.55, "charge": -0.92, "hydrogen_bonds_accepted": 1}, {"atoms": "Al6–O8", "group": "OH", "length_ang": 1.758, "bond_order": 0.56, "charge": -0.92, "hydrogen_bonds_accepted": 1}, {"atoms": "Al6–O9", "group": "OH", "length_ang": 1.744, "bond_order": 0.64, "charge": -0.99, "hydrogen_bonds_accepted": 0}, {"atoms": "Al6–Cl10", "group": "Cl", "length_ang": 2.212, "bond_order": 0.72, "charge": -0.49, "hydrogen_bonds_accepted": 1}]}], "barrier": {"at_25_C_kJ_per_mol": {"ωB97M-V": 61.8, "PBE0-D3(BJ)": 58.5, "r²SCAN-D4": 58.6, "LC-ωPBE-D3(BJ)": 61.8, "CCSD(T)": 62.0, "ωB97M-V in C-PCM": 54.6}, "range_over_the_methods_kJ_per_mol": 7.4, "that_range_as_percent_of_ωB97M-V's_barrier": 12, "by_ωB97M-V_it_runs": "from the reactants' complex to saddle 1", "its_parts_by_ωB97M-V_kJ_per_mol": {"energy_in_a_vacuum": 38.3, "the_continuum": 34.0, "zero_point_energy": -9.8, "thermal_enthalpy": 0.2, "minus_T_times_entropy": -0.7}, "the_same_rise_by_the_structures'_B3LYP-D4_kJ_per_mol": 58.0}, "rates": [{"celsius": 25, "barrier_by_ωB97M-V_kJ_per_mol": 61.8, "log10_of_the_rate_per_second_with_1_mol_per_L_of_etchant_with_its_parts_together": {"ωB97M-V": 2.0, "PBE0-D3(BJ)": 2.5, "r²SCAN-D4": 2.5, "LC-ωPBE-D3(BJ)": 2.0, "CCSD(T)": 1.9, "ωB97M-V in C-PCM": 3.2}}, {"celsius": 80, "barrier_by_ωB97M-V_kJ_per_mol": 62.0, "log10_of_the_rate_per_second_with_1_mol_per_L_of_etchant_with_its_parts_together": {"ωB97M-V": 3.7, "PBE0-D3(BJ)": 4.2, "r²SCAN-D4": 4.2, "LC-ωPBE-D3(BJ)": 3.7, "CCSD(T)": 3.7, "ωB97M-V in C-PCM": 4.8}}], "another_path": {"mechanism": "binding first: the metal takes a new group, beside its waters or in place of one, and the bond breaks afterwards", "points": ["the reactants' complex", {"point": "saddle 2", "what": "Between the two ends of its descents, Al6–Cl10 forms and H27 moves from O12 to O8.", "unstable_mode_per_cm": "158i", "that_mode_mostly_changes": ["O12–H27", "O8–H27"], "free_energy_at_25_C_kJ_per_mol": {"ωB97M-V": -24.9, "PBE0-D3(BJ)": -9.7, "r²SCAN-D4": -19.9, "LC-ωPBE-D3(BJ)": -19.1, "CCSD(T)": -18.9, "ωB97M-V in C-PCM": -37.4}, "energy_without_thermal_terms_by_ωB97M-V_kJ_per_mol": -98.0, "centre": "Al6", "centre's_charge": 1.43, "centre's_neighbours": [{"atoms": "Al6–N5", "group": "NH₂(Al), which leaves", "length_ang": 1.9, "bond_order": 0.48, "charge": -1.04, "hydrogen_bonds_accepted": 0}, {"atoms": "Al6–O7", "group": "OH", "length_ang": 1.75, "bond_order": 0.66, "charge": -0.98, "hydrogen_bonds_accepted": 0, "angle_from_the_leaving_atom": 123}, {"atoms": "Al6–O8", "group": "OH₂", "length_ang": 1.878, "bond_order": 0.4, "charge": -0.78, "hydrogen_bonds_accepted": 0, "angle_from_the_leaving_atom": 92}, {"atoms": "Al6–O9", "group": "OH", "length_ang": 1.781, "bond_order": 0.54, "charge": -0.94, "hydrogen_bonds_accepted": 1, "angle_from_the_leaving_atom": 111}, {"atoms": "Al6–Cl10", "group": "Cl", "length_ang": 2.808, "bond_order": 0.31, "charge": -0.68, "hydrogen_bonds_accepted": 1, "angle_from_the_leaving_atom": 86}], "other_changing_bonds": [{"atoms": "O8–H27", "length_ang": 1.116, "bond_order": 0.51}, {"atoms": "O12–H27", "length_ang": 1.327, "bond_order": 0.31}]}, {"point": "intermediate 1", "what": "an intermediate with the bond whole, and a new group other than water on the metal", "molecules": "Al₂H₁₂NO₇Cl + 2 H₂O", "free_energy_at_25_C_kJ_per_mol": {"ωB97M-V": -31.2, "PBE0-D3(BJ)": -19.1, "r²SCAN-D4": -24.5, "LC-ωPBE-D3(BJ)": -27.9, "CCSD(T)": -29.8, "ωB97M-V in C-PCM": -48.6}, "energy_without_thermal_terms_by_ωB97M-V_kJ_per_mol": -110.6, "centre": "Al6", "centre's_charge": 1.32, "centre's_neighbours": [{"atoms": "Al6–N5", "group": "NH₂(Al), which leaves", "length_ang": 2.001, "bond_order": 0.4, "charge": -1.05, "hydrogen_bonds_accepted": 0}, {"atoms": "Al6–O7", "group": "OH", "length_ang": 1.823, "bond_order": 0.52, "charge": -0.95, "hydrogen_bonds_accepted": 1, "angle_from_the_leaving_atom": 92}, {"atoms": "Al6–O8", "group": "OH₂", "length_ang": 1.99, "bond_order": 0.33, "charge": -0.71, "hydrogen_bonds_accepted": 0, "angle_from_the_leaving_atom": 92}, {"atoms": "Al6–O9", "group": "OH₂", "length_ang": 1.984, "bond_order": 0.34, "charge": -0.72, "hydrogen_bonds_accepted": 0, "angle_from_the_leaving_atom": 86}, {"atoms": "Al6–Cl10", "group": "Cl", "length_ang": 2.369, "bond_order": 0.59, "charge": -0.59, "hydrogen_bonds_accepted": 0, "angle_from_the_leaving_atom": 174}, {"atoms": "Al6–O12", "group": "OH₂", "length_ang": 1.967, "bond_order": 0.35, "charge": -0.73, "hydrogen_bonds_accepted": 0, "angle_from_the_leaving_atom": 91}]}, {"point": "saddle 3", "what": "Between the two ends of its descents, Al6–N5 breaks.", "unstable_mode_per_cm": "109i", "that_mode_mostly_changes": ["N5–Al6"], "free_energy_at_25_C_kJ_per_mol": {"ωB97M-V": 17.0, "PBE0-D3(BJ)": 18.5, "r²SCAN-D4": 18.2, "LC-ωPBE-D3(BJ)": 21.5, "CCSD(T)": 16.1, "ωB97M-V in C-PCM": -1.9}, "energy_without_thermal_terms_by_ωB97M-V_kJ_per_mol": -47.6, "centre": "Al6", "centre's_charge": 1.36, "centre's_neighbours": [{"atoms": "Al6–N5", "group": "NH₂(Al), which leaves", "length_ang": 2.893, "bond_order": 0.12, "charge": -1.06, "hydrogen_bonds_accepted": 0}, {"atoms": "Al6–O7", "group": "OH", "length_ang": 1.783, "bond_order": 0.54, "charge": -0.91, "hydrogen_bonds_accepted": 1, "angle_from_the_leaving_atom": 79}, {"atoms": "Al6–O8", "group": "OH", "length_ang": 1.751, "bond_order": 0.63, "charge": -0.99, "hydrogen_bonds_accepted": 0, "angle_from_the_leaving_atom": 78}, {"atoms": "Al6–O9", "group": "OH", "length_ang": 1.783, "bond_order": 0.54, "charge": -0.91, "hydrogen_bonds_accepted": 1, "angle_from_the_leaving_atom": 79}, {"atoms": "Al6–Cl10", "group": "Cl", "length_ang": 2.243, "bond_order": 0.7, "charge": -0.54, "hydrogen_bonds_accepted": 0, "angle_from_the_leaving_atom": 180}]}, "the products' complex"], "barrier_at_25_C_kJ_per_mol": {"ωB97M-V": 65.6, "PBE0-D3(BJ)": 54.6, "r²SCAN-D4": 60.9, "LC-ωPBE-D3(BJ)": 64.3, "CCSD(T)": 64.1, "ωB97M-V in C-PCM": 59.2}}, "net_reaction": {"about": "That bond's reaction with the neutral reagent, between separate molecules in the continuum with no explicit water, each at 1 mol/L but for water, which is pure. The form of [OH][Al]([OH])(<-[OH2])[NH][Al]([OH])([OH])<-[OH2] that is used has NH₂(Al)(Al) and OH(Al) in place of the named form's NH(Al)(Al) and OH₂(Al), since none was found that is clearly lower by ωB97M-V. The form of [NH2][Al]([OH])([OH])<-[OH2] that is used has NH₃(Al) and OH(Al) in place of the named form's NH₂(Al) and OH₂(Al), since none was found that is clearly lower by ωB97M-V. Against eight measured equilibria, ωB97M-V's net reactions are 28 kJ/mol (109%) too favourable for the four in which HF replaces a borate's OH, and 6 (47%) off on average for the rest.", "smiles": "Cl + [OH][Al]([OH])(<-[OH2])[NH][Al]([OH])([OH])<-[OH2] >> [NH2][Al]([OH])([OH])<-[OH2] + [OH][Al]([OH])(<-[OH2])[Cl]", "free_energy_at_25_C_kJ_per_mol": {"ωB97M-V": -73.2, "PBE0-D3(BJ)": -68.8, "r²SCAN-D4": -68.9, "LC-ωPBE-D3(BJ)": -69.3, "CCSD(T)": -76.2, "ωB97M-V in C-PCM": -64.3}, "energy_without_thermal_terms_by_ωB97M-V_kJ_per_mol": -65.8}, "starts_in_the_search": 11446, "series": ["M(OH)₂(H₂O)–NHM(OH)₂(H₂O), in which what changes is the element M", "Al(OH)₂(H₂O)–NHAl(OH)₂(H₂O) with each etchant"], "structures_ang": {"the separate cluster": ["O 1.614 1.136 1.628", "Al 1.517 0.508 0.015", "O 2.827 0.975 -1.020", "O 1.413 -1.341 0.063", "N -0.236 0.937 -0.591", "Al -1.730 -0.054 0.120", "O -2.126 0.526 1.719", "O -3.175 0.139 -0.840", "O -1.031 -1.698 0.063", "H 2.448 1.080 2.113", "H 1.915 -1.864 -0.584", "H -0.255 0.839 -1.614", "H 0.401 -1.661 0.070", "H -0.409 1.936 -0.425", "H -1.412 0.585 2.367", "H -3.188 -0.247 -1.725", "H -1.440 -2.419 0.561", "H 2.867 0.623 -1.920"], "the reactants' complex": ["O 2.760 0.295 0.341", "Al 1.132 -0.113 -0.298", "O -0.517 -0.605 -1.232", "O 1.542 -2.065 -0.337", "N 0.526 1.770 -0.414", "Al -1.135 2.271 0.371", "O -2.225 1.200 -0.525", "O -1.070 1.733 2.057", "O -1.488 3.980 0.311", "Cl -0.923 -3.682 -1.162", "O -1.303 -2.534 1.731", "O 0.303 -0.418 1.434", "O 1.870 -0.028 -2.177", "H 2.804 -0.278 -2.274", "H -1.310 -0.024 -0.990", "H 1.984 -2.422 0.451", "H 0.822 -2.712 -0.572", "H 1.274 2.342 -0.011", "H 0.515 2.032 -1.405", "H -0.698 2.332 2.719", "H -1.548 4.407 -0.554", "H 3.244 -0.401 0.803", "H 1.383 -0.489 -2.880", "H -2.223 -2.260 1.871", "H -1.302 -2.976 0.849", "H -0.307 -1.202 1.534", "H -0.185 0.369 1.824", "H -0.811 -1.547 -1.263", "H -3.117 1.024 -0.199"], "saddle 1": ["O 1.965 -0.083 -1.718", "Al 1.011 1.366 -0.772", "O 2.033 2.608 -1.503", "O -0.080 2.826 -0.010", "N 1.093 0.436 0.784", "Al -1.201 -1.648 1.025", "O -1.588 -0.398 2.205", "O -1.439 -1.118 -0.650", "O 0.307 -2.533 1.265", "Cl -2.786 -3.195 1.310", "O 1.792 -2.564 -0.942", "O -0.524 0.909 -1.776", "O -2.134 2.068 1.392", "H -2.233 -0.648 2.881", "H 2.812 2.295 -1.979", "H 0.395 3.522 0.470", "H -0.880 2.560 0.552", "H 0.846 0.845 1.680", "H 1.723 -0.345 0.943", "H -2.045 -1.640 -1.193", "H 0.216 -3.424 1.629", "H 1.886 -1.048 -1.423", "H -2.916 2.017 0.822", "H 2.670 -2.904 -0.712", "H 1.262 -2.588 -0.092", "H -1.221 1.582 -1.838", "H -0.958 0.053 -1.350", "H -1.956 1.126 1.686", "H 1.949 -0.079 -2.687"], "the products' complex": ["O -2.308 -1.615 -0.809", "Al -0.804 1.374 0.926", "O -0.223 0.223 2.158", "O -0.940 0.645 -0.783", "N -2.708 0.760 1.288", "Al 2.441 -0.801 -1.497", "O 1.095 0.071 -2.234", "O 2.730 0.133 -0.036", "O 3.886 -0.889 -2.469", "Cl 1.802 -2.850 -0.961", "O -0.634 -2.292 1.219", "O 0.999 1.958 0.413", "O -1.328 3.033 1.233", "H -1.746 -1.987 -0.078", "H -3.001 1.077 2.216", "H 3.157 -0.267 0.734", "H -0.114 0.467 -1.361", "H -2.837 -0.255 1.276", "H 0.822 -0.162 -3.132", "H -2.127 -2.170 -1.583", "H 1.399 2.664 0.943", "H 3.898 -1.472 -3.240", "H -3.388 1.149 0.627", "H -0.467 -1.385 1.595", "H 0.163 -2.489 0.695", "H -1.513 -0.174 -0.882", "H 0.723 0.261 2.355", "H 1.716 1.241 0.276", "H -0.692 3.749 1.110"], "saddle 2": ["O -2.333 1.421 -1.558", "Al -0.653 1.074 -0.443", "O -1.648 -1.641 2.206", "O -1.064 -0.810 -0.936", "N 0.910 0.496 0.657", "Al 1.998 -0.957 0.097", "O 3.666 -1.147 0.589", "O 2.314 -0.164 -1.576", "O 0.999 -2.308 -0.492", "Cl 1.415 -2.089 2.600", "O -1.941 0.687 1.012", "O 0.342 1.188 -2.029", "O -0.537 2.805 0.077", "H 3.776 -1.568 1.453", "H -2.065 -1.694 3.080", "H -1.413 -0.923 -1.833", "H -0.322 -1.493 -0.816", "H 0.613 0.340 1.623", "H 1.496 1.336 0.706", "H 2.596 -0.723 -2.316", "H 0.781 -2.949 0.201", "H -2.209 2.002 -2.326", "H -0.686 -1.801 2.370", "H -1.857 -0.194 1.492", "H -1.950 1.380 1.691", "H 0.608 2.095 -2.235", "H 1.446 0.465 -1.888", "H -1.172 3.412 -0.323", "H -3.110 1.761 -1.083"], "intermediate 1": ["O 0.146 2.745 -1.326", "Al 0.642 2.149 0.261", "O 2.164 1.221 0.246", "O 0.597 3.435 1.439", "N -0.601 0.736 0.471", "Al -0.750 -0.737 -0.877", "O -2.482 -1.072 -0.415", "O 1.151 -0.512 -1.419", "O -1.173 0.683 -2.197", "Cl -0.840 -2.307 -2.648", "O 2.014 -1.040 1.785", "O -0.037 -2.047 0.405", "O -2.323 -2.481 1.813", "H 0.679 3.370 -1.834", "H 3.013 1.666 0.120", "H 0.982 3.273 2.310", "H -1.544 1.136 0.521", "H -0.471 0.299 1.388", "H -2.949 -1.623 -1.057", "H 1.731 0.072 -0.843", "H -0.664 1.543 -2.036", "H -1.032 0.430 -3.124", "H -2.548 -1.906 1.021", "H 2.844 -1.538 1.740", "H 1.639 -1.327 -1.612", "H -0.725 -2.327 1.061", "H 0.760 -1.742 0.930", "H 2.182 -0.199 1.292", "H -2.406 -1.901 2.585"], "saddle 3": ["O 1.233 -0.788 -0.307", "Al 0.723 0.956 -0.220", "O 1.831 1.660 0.931", "O -0.960 1.031 0.478", "N 0.411 1.359 -1.956", "Al -1.510 -0.650 -2.757", "O -2.371 0.150 -1.416", "O -1.312 0.257 -4.241", "O -0.141 -1.661 -2.228", "Cl -3.003 -2.200 -3.390", "O -1.251 0.178 2.936", "O 1.451 -2.114 1.935", "O 1.462 0.286 3.230", "H 1.323 -1.362 0.519", "H 1.802 2.616 1.076", "H -1.644 0.657 -0.206", "H -1.151 0.707 1.414", "H 1.174 1.255 -2.625", "H -0.065 2.235 -2.172", "H -0.684 0.989 -4.178", "H -0.275 -2.618 -2.284", "H 0.702 -1.274 -1.055", "H 2.006 0.576 3.977", "H -0.302 0.238 3.210", "H -1.727 0.794 3.513", "H 1.543 -1.331 2.532", "H 2.284 -2.604 2.019", "H 1.690 0.872 2.457", "H -3.238 -0.217 -1.193"]}, "run_times": ["search by a learned potential (OrbMol-v2) plus a model of solvation (29 atoms): 1,781 s on 32 vCPUs (AMD EPYC).", "convergence of saddles, with the descents to their ends, by B3LYP-D4 in C-PCM water, in PySCF, 5 runs (29 atoms): 385 to 919 s each on 16 vCPUs (AMD EPYC, Intel Xeon).", "relaxation of the lowest candidates by B3LYP-D4 in C-PCM water, in PySCF, 6 runs (29 atoms): 156 to 1,535 s each on 16 vCPUs (AMD EPYC, Intel Xeon).", "search by a learned potential (OrbMol-v2) plus a model of solvation, 11 runs (11 to 29 atoms): 48 to 886 s each on 16 vCPUs (AMD EPYC, Intel Xeon).", "vibrations by B3LYP-D4 in C-PCM water, in PySCF, 8 runs (29 atoms): 585 to 1,174 s each on 32 vCPUs (AMD EPYC, Intel Xeon).", "def2-TZVPD single points in PySCF, in four functionals in SMD water, and in ωB97M-V also in C-PCM and a vacuum, 11 runs (29 atoms): 557 to 1,076 s each on 8 vCPUs (AMD EPYC, Intel Xeon).", "relaxation of the lowest candidates by B3LYP-D4 in C-PCM water, in PySCF (18 atoms): 235 s on 8 vCPUs (Intel Xeon).", "vibrations by B3LYP-D4 in C-PCM water, in PySCF (18 atoms): 231 s on 16 vCPUs (AMD EPYC).", "relaxation of the lowest candidates by B3LYP-D4 in C-PCM water, in PySCF, 4 runs (2 to 11 atoms): 16 to 324 s each on 4 vCPUs (AMD EPYC).", "vibrations by B3LYP-D4 in C-PCM water, in PySCF, 4 runs (2 to 11 atoms): 7 to 170 s each on 4 vCPUs (AMD EPYC, Intel Xeon).", "search by a learned potential (OrbMol-v2) plus a model of solvation, 2 runs (2 to 9 atoms): 9 to 286 s each on 4 vCPUs (AMD EPYC).", "def2-TZVPD single points in PySCF, in four functionals in SMD water, and in ωB97M-V also in C-PCM and a vacuum, 5 runs (2 to 18 atoms): 9 to 391 s each on 4 vCPUs (AMD EPYC, Intel Xeon)."]}